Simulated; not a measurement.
{"material": "amorphous Y₀.₇Hf₀.₃O₁N₀.₄₃ on 4H-SiC", "family": "amorphous insulators on GaN and silicon carbide", "design": {"channel": "4H-SiC", "host": "Y", "guest": "Hf", "share": 0.3, "nitrogen": 0.3}, "what": "band alignment of amorphous Y₀.₇Hf₀.₃O₁N₀.₄₃ on 4H-SiC(0001)", "method": "The line-up is the mean of 10 stacks in r²SCAN, and the insulator's edges are the median of 6 vibrating cells in dielectric-dependent PBE0. All were quenched with the learned potential PET-MAD. The channel's edges are HSE06's, with spin–orbit coupling. The code is our DFT code, but for the channel's lattice and spin–orbit shift and the permittivity, which are VASP's. The interfaces are abrupt, with no interlayer. A stack has a gap if r²SCAN gives it over 0.3 eV at its one k-point. The others are averaged in, and the barriers are unsound if they are the majority. The optical permittivity is from r²SCAN in VASP.", "check_against_measurements": {"summary": "Barriers for holes were compared with 18 photoemission values from three groups, mostly of simple oxides on GaN. A change of insulator within one group's values was 0.63 eV off, against 1.03 eV for predicting no change, but among the metal oxides alone it was hardly better than predicting no change. Barriers for electrons failed the same check (1.6 eV off, no better than no change), and oxynitrides, the interface's own dipole and the other properties are unchecked.", "properties": {"barrier for holes": {"bar": "missed, with an error in a change of 0.63 eV, where 0.5 was allowed and predicting no change gives 1.03", "least_change_taken_as_resolved": "0.65 eV"}}, "failed": {"barrier for electrons": "an error in a change of 1.63 eV, against a bar of 0.50 and 1.60 for predicting no change"}}, "known_limit": "Against 12 measured cases on GaN and SiC, ten of this method's conduction edges were within about 0.8 eV, as often high as low. MgO's was about 3 eV too low, and that of an oxide of Al and Ti 1.5 eV too high. So a change in the barrier for electrons between insulators was no better than predicting none.", "caveats": ["By our own rule, a cell is partly crystallised if its cations' strongest Bragg peak is over half a perfect crystal's. Glassy ones have 0.15 to 0.4 of it, and some lie between.", "The hybrid's gaps of these glasses can miss those of real films by about 2 eV either way. Silica's is 9.9 eV against a measured 8.9 (Afanas'ev and Stesmans, 2000), and MgO's barriers on GaN are 2.3 eV for holes and 0.1 for electrons, against a measured 1.2 and 2.8 (Supardan and colleagues, 2019)."], "percent_of_stacks_with_a_gap": 100.0, "channel_gap_ev": 3.137, "values": {"electron_barrier_ev": -0.323, "hole_barrier_ev": 1.126, "insulator_gap_ev": 3.94, "density_g_cm3": 6.128, "optical_permittivity": 4.595}, "standard_errors_of_sampling": {"electron_barrier_ev": 0.169, "hole_barrier_ev": 0.157, "insulator_gap_ev": 0.113, "density_g_cm3": 0.065, "optical_permittivity": 0.055}, "partly_crystallised_but_counted_with_the_rest": {"stacks": "0 of 10", "cells_of_the_glass": "1 of 6"}, "definitions": "The barrier for holes is the channel's valence edge less the insulator's, and that for electrons is the insulator's conduction edge less the channel's. By our own rule, the glass's valence edge passes over one filled level for every 20 anions, which in oxides usually puts it 0.2 to 0.7 eV under the highest, and with nitrogen can put it further. Its conduction edge passes over up to as many empty levels that are spread over fewer than ten atoms.", "run_times": ["r²SCAN and HSE06 on the channel's crystal in our DFT code (8 atoms): 8 s on 16 vCPUs (Intel Xeon).", "melt, quench and vibrations of the glass with PET-MAD, 6 runs (97 atoms): 1,109 to 1,842 s each on 4 vCPUs (AMD EPYC).", "r²SCAN relaxation of the glass in our DFT code, 6 runs (97 atoms): 119 to 697 s each on 16 vCPUs (AMD EPYC, Intel Xeon).", "levels of the glass in our DFT code, once with HSE06 and twice with dielectric-dependent PBE0, 6 runs (97 atoms): 278 to 493 s each on 16 vCPUs (AMD EPYC, Intel Xeon).", "melt and quench of the insulator on the channel with PET-MAD, 10 runs (276 atoms): 1,181 to 1,949 s each on 16 vCPUs (AMD EPYC).", "r²SCAN relaxation of the stack in our DFT code, 10 runs (372 atoms): 397 to 1,478 s each on 16 vCPUs (AMD EPYC, Intel Xeon)."]}